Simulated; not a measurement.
{"property": "XPS core-level shifts at a defect", "host": "β-Si₃N₄", "formula": "Si3N4", "space_group": "P6_3/m", "defect": "C on a site of Si next to Mg on a site of Si", "symbol": "C_Si–Mg_Si(-2)", "charge": -2, "series": ["Core-level shifts of C in β-Si₃N₄", "Core-level shifts of Mg in β-Si₃N₄", "Core-level shifts of the host's atoms around a guest on a site of Si next to Mg on a site of Si in β-Si₃N₄"], "method": "Every value is calculated by DFT, and not measured, in the plane-wave PAW program VASP 6.6.1. The cell has 168 sites, on a lattice from r²SCAN in our DFT code, with one mean-value k-point, a cutoff of 410 eV and the PAW files C, Mg_GW, N and Si_GW. The start is the lowest state of this charge in an earlier search of many sites, shapes and spins, in r²SCAN and HSE06. Its relaxation is in the meta-GGA r²SCAN, as a closed shell. That state's bonds, charges and core levels are used to choose at most three atoms, within 5.5 Å of the defect. On that structure, r²SCAN, the screened hybrid HSE06 and the GGA PBEsol give each one's binding energy as the difference of two total energies (ΔSCF), without and with a whole core hole. Its electron leaves the cell, the valence electrons relax, and the atoms and the other core electrons are held. The hole has no spin, and there is no spin–orbit coupling. Such an energy holds a constant of the PAW file, so only its shift is given, from a reference in the same supercell. Our own code aligns each cell with the perfect one by its far atoms' core levels, and takes out the potential of a charged defect's images, as Kumagai and Oba's point charges (Phys. Rev. B 89, 195205) in the crystal's calculated static permittivity. Bader charges are from critic2, with the smooth valence density summed in the whole density's basins, so they can differ from all-electron ones. The warm-ups start from neutral atoms' density, which in a charged cell draws a harmless warning from VASP's mixer (BRMIX).", "definitions": "A positive shift is to a higher binding energy. It's that between two peaks of one sample, with one Fermi level, in the limit of few defects. A defect that moves the Fermi level also moves all the peaks together, which isn't counted. A charged defect's own potential is counted, with no screening by free carriers or by a nearby defect of the other sign. The initial-state part is from the Kohn–Sham core level in the ground state, and the screening part is the rest, which is negative where the electrons screen the hole better than at the reference. The final state is the one that an SCF with a closed shell reached, and there are no satellites, widths or intensities. Few atoms lie beside a dilute defect, so a shift doesn't show that its peak could be seen. A small v is a vacancy.", "lab_check": "This method missed its lab check, whose mark was a mean miss of 25%. On 36 shifts of a host's atom with one or two known bonds changed, r²SCAN's mean miss was 0.63 eV, or 56% of the measured shifts' mean size (59% in HSE06 and 52% in PBEsol). Of the 34 that were measured at 0.3 eV or more, it gave 33 the right sign and 1 almost no shift, but it gave the smaller shift of Si–H in silicon the wrong sign. All are lines of O, C, Si, Ge or As, so no metal's line was checked, and none was measured at a lone defect in a bulk crystal. They are of the same bond at a surface, at an interface or in a film, where its strain, screening and charge differ. Our shift was too large in 13 of the 14 where our defect was charged (mostly O–H), and too small in 15 of the 22 where it was neutral. On 6 shifts between two forms of a guest, mostly in heavily doped or implanted samples, r²SCAN's mean miss was 2.55 eV (89%), with every sign right. Most of that miss is from two shifts in SiO₂ between forms of opposite charge, which it made about 2.5 times too large.", "known_error": "In our tests in r²SCAN, a cell about twice as large moved 35 shifts at 16 charged defects by a mean 0.02 eV (1.5% of their mean size) and at most 0.08, and 12 shifts at 6 neutral ones by a mean 0.04 eV (6%) and at most 0.15, at a deep defect in silicon. A cutoff of 600 eV with harder PAW files for the light elements moved 20 shifts by a mean 0.01 eV (0.7%). Like atoms' core levels in the perfect cells differ by up to 0.04 eV, and mostly by under 0.01, so a shift of under 0.1 eV means little. Searching 61 defects again, with three times the random moves, found a lower state at 7 of their 183 stable charges (4%).", "notes": ["In our test on one pair of gas molecules, the frozen core of this PAW file for Mg made the Mg 2p shift 13% larger than all-electron ΔSCF's in PySCF."], "lines": [{"line": "C 1s", "atom": "C1", "which": "the defect's own C", "neighbours_in_r²SCAN": "3 N at 1.32 to 1.43 Å", "Bader_charge_in_r²SCAN_e": 1.64, "against": "the line of C_Si(0) in the same crystal", "note": "With the hole the lowest empty level lies only 0.06 eV in r²SCAN and 0.03 eV in PBEsol above the highest filled one, at this k-point. So some charge may have fallen towards that hole, or another final state may lie close by, and this shift is less sure.", "shift_eV": {"r²SCAN": -1.83, "HSE06": -1.69, "PBEsol": -1.94}, "agreement_between_methods": "The three methods agree on the sign. They span 0.25 eV, or 14% of their mean size.", "parts_in_r²SCAN_eV": {"initial_state": -1.87, "screening": 0.04}, "alignment_and_images_included_in_r²SCAN_eV": -0.84, "reference_sites_in_r²SCAN": [{"neighbours": "4 N at 1.52 to 1.54 Å", "Bader_charge_e": 1.2}]}, {"line": "Mg 2p", "atom": "Mg2", "which": "the defect's own Mg", "neighbours_in_r²SCAN": "4 N at 1.94 to 2.02 Å", "Bader_charge_in_r²SCAN_e": 1.63, "against": "the line of Mg_Si(-2) in the same crystal", "shift_eV": {"r²SCAN": 0.58, "HSE06": 0.6, "PBEsol": 0.55}, "agreement_between_methods": "The three methods agree on the sign. They span 0.05 eV, or 9% of their mean size.", "parts_in_r²SCAN_eV": {"initial_state": 0.54, "screening": 0.04}, "alignment_and_images_included_in_r²SCAN_eV": -0.04, "reference_sites_in_r²SCAN": [{"neighbours": "4 N at 1.94 to 1.95 Å", "Bader_charge_e": 1.61}]}, {"line": "N 1s", "atom": "N3", "which": "the N whose bonds the defect changes most, or one of several such, which is on or near a site of its own, 1.3 Å from the nearest part of the defect", "neighbours_in_r²SCAN": "1 C at 1.32 Å, 1 Si at 1.72 Å and 1 Mg at 2.02 Å", "Bader_charge_in_r²SCAN_e": -1.82, "against": "the line of N on the same kind of site in the perfect crystal", "shift_eV": {"r²SCAN": -1.06, "HSE06": -1.08, "PBEsol": -1.09}, "shift_from_the_mean_line_of_all_its_sites_eV": {"r²SCAN": -0.96, "HSE06": -0.98, "PBEsol": -0.99}, "agreement_between_methods": "The three methods agree on the sign. They span 0.03 eV, or 3% of their mean size.", "parts_in_r²SCAN_eV": {"initial_state": -0.98, "screening": -0.08}, "alignment_and_images_included_in_r²SCAN_eV": -0.92, "reference_sites_in_r²SCAN": [{"is_this_atom's": true, "share": 0.75, "neighbours": "3 Si at 1.73 to 1.74 Å", "Bader_charge_e": -2.31, "shift_from_the_mean_eV": 0.1}, {"share": 0.25, "neighbours": "3 Si at 1.73 Å", "Bader_charge_e": -2.31, "shift_from_the_mean_eV": -0.3}]}], "structure_in_r²SCAN": {"shape": "One C lies 0.74 Å from a 4-fold site of Si, with 3 N at 1.32 to 1.43 Å. One Mg lies on a 4-fold site of Si, with 4 N at 1.94 to 2.02 Å. Those two atoms are 2.94 Å apart.", "largest_force_eV_per_Å": 0.03, "triplet_above_the_closed_shell_at_this_structure_and_k_point_eV": 3.38, "nearest_and_most_shifted_atoms": {"columns": "atom, x, y and z (Å from the defect's middle), Bader charge (e), and initial-state shift (eV; C 1s, Mg 2p, N 1s and Si 2p) from its own site in the perfect crystal, or for one of the defect's own atoms from its reference", "rows": ["C1 -0.352 0.159 1.420 +1.64 -1.87", "Mg2 0.352 -0.159 -1.420 +1.63 +0.54", "N3 -0.071 0.810 0.307 -1.82 -0.98", "N4 -1.132 -1.017 1.380 -1.86 +0.32", "N5 -0.024 0.725 2.688 -1.87 +0.32", "N6 1.849 -1.371 -1.610 -2.28 -2.76", "N7 -1.227 -1.281 -1.578 -2.28 -2.55", "N8 0.310 0.832 -3.146 -2.28 -2.53", "N9 1.754 -1.293 1.338 -2.20 -3.06", "Si10 0.032 2.506 2.780 +3.07 -0.49", "Si11 0.031 2.500 -0.017 +3.08 -0.73", "Si12 -1.932 -1.698 2.804 +3.08 -0.50", "Si13 0.243 -0.228 4.171 +3.07 -0.36", "Si14 -1.921 -1.678 -0.143 +3.07 -1.08", "N15 -0.771 3.104 1.389 -2.32 -0.89", "Si16 3.301 -0.605 -1.571 +3.08 -1.53", "Si17 1.509 -2.979 -1.568 +3.08 -1.56", "Si18 1.499 -2.905 1.308 +3.07 -1.77", "Si19 3.229 -0.600 1.316 +3.07 -1.77"]}, "references": {"C_Si(0)": "One C lies on a 4-fold site of Si, with 4 N at 1.52 to 1.54 Å.", "Mg_Si(-2)": "One Mg lies on a 4-fold site of Si, with 4 N at 1.94 to 1.95 Å."}, "primitive_cell_Å": ["0.0000 0.0000 -2.9061", "3.8027 -6.5865 0.0000", "-7.6055 0.0000 0.0000"], "supercell_matrix": [[0, 2, 1], [0, 1, -1], [-4, -1, 0]], "nearest_image_Å": 13.2}, "run_times": ["r²SCAN relaxation in VASP, with core levels and a triplet's single point, 2 runs (168 atoms): 686 to 904 s each on 16 vCPUs (Intel Xeon).", "r²SCAN relaxation of the perfect cell in VASP, with core levels and Bader charges (168 atoms): 447 s on 16 vCPUs (AMD EPYC).", "r²SCAN relaxation in VASP, with core levels, a triplet's single point and Bader charges (168 atoms): 821 s on 16 vCPUs (AMD EPYC).", "r²SCAN single point in VASP, and its Bader charges in critic2, 4 runs (168 atoms): 226 to 327 s each on 16 vCPUs (AMD EPYC, Intel Xeon).", "r²SCAN single points without a core hole and with each, in VASP, from a semilocal warm-up, 4 runs (168 atoms): 730 to 1,858 s each on 16 vCPUs (AMD EPYC, Intel Xeon).", "HSE06 single point without a core hole, in VASP, from a semilocal warm-up, 4 runs (168 atoms): 684 to 1,017 s each on 16 vCPUs (AMD EPYC, Intel Xeon).", "HSE06 single point with a core hole, in VASP, from a semilocal warm-up, 7 runs (168 atoms): 758 to 1,293 s each on 16 vCPUs (AMD EPYC, Intel Xeon).", "PBEsol single points without a core hole and with each, in VASP, from a semilocal warm-up, 4 runs (168 atoms): 170 to 403 s each on 16 vCPUs (AMD EPYC, Intel Xeon).", "PBEsol single point without a core hole, in VASP, from a semilocal warm-up (168 atoms): 168 s on 16 vCPUs (AMD EPYC)."]}